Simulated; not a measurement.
{"formula": "K3In4Br8", "space_group": "C2/m", "property": "refractive index and optical absorption", "method": {"name": "r²SCAN+rVV10 by independent particles, moved to HSE06's gap, without excitons, local fields, phonons or spin–orbit coupling", "program": "dft", "known_error": "We have no test on magnets, and in our tests on 54 other crystals with direct gaps over 1.2 eV, it missed the refractive index measured below the gap by 3% on average."}, "notes": ["In a magnet one shift for all transitions is crude, and those within an ion's own shell, which colour many such crystals, are missing.", "Spin–orbit coupling, which is left out, may change the gap and this spectrum.", "The onsets share the error of HSE06's gap. We have no test on such magnets, and in our tests on 44 magnetic insulators of 3d metals HSE06 missed the measured gap by 0.7 eV on average.", "The remaining notes are on the crystal's structure and ground state.", "r²SCAN+rVV10 can choose the wrong magnetic order, or give one to a crystal that really has none."], "caution": "Some of these results are doubtful; see the notes after them.", "structure": {"cell": {"a": 13.023, "b": 13.034, "c": 9.199, "beta": 134.88}, "sites": [["K", "2a", 0, 0, 0], ["K", "4f", 0.25, 0.25, 0.5], ["In", "2b", 0, 0.5, 0], ["In", "2c", 0, 0, 0.5], ["In", "4e", 0.25, 0.25, 0], ["Br", "4g", 0, 0.2479, 0], ["Br", "4h", 0, 0.2257, 0.5], ["Br", "4i", 0.2238, 0, 0.4978], ["Br", "4i", 0.2239, 0, 0.9514]], "relaxed_in": "r²SCAN+rVV10", "starting_structure": "a calculated one from the Alexandria database"}, "values": {"refractive_index_at_long_wavelengths": 2.08, "electronic_permittivity": 4.34, "refractive_index_at_589_nm": 2.14, "refractive_index_at_589_nm_by_polarisation": {"perpendicular to the ab plane": 2.12, "along b": 2.14, "along a": 2.17}, "birefringence_at_long_wavelengths": 0.077, "birefringence_at_589_nm": 0.042, "abbe_number": null, "onset_of_direct_absorption_at_1_per_μm_eV": 0.94, "onset_above_band_gap_eV": 0.08, "onset_of_direct_absorption_at_10_per_μm_eV": 0.95, "direct_absorption_at_589_nm_per_μm": 0.76, "efficiency_of_an_ideal_solar_cell_0.5_μm_thick_by_direct_absorption_percent": 7.7}, "ground_state": {"method": "r²SCAN+rVV10", "program": "dft", "energy_above_hull_meV_per_atom": 91, "magnetic_order": "antiferromagnetic"}, "notes_on_the_results": {"notes": ["Every transition is moved up by 0.39 eV, which makes the least direct gap 0.94 eV, as in HSE06. The band gap in HSE06 is 0.86 eV, and without phonons nothing is absorbed between the two.", "The transition across r²SCAN+rVV10's least direct gap is weak: its Kane energy 2|p|²/m is 0.14 eV, as a mean over polarisations. The first transition at that point whose mean Kane energy is 1 eV or more lies 2.19 eV higher. But absorption is strong just above that gap, so the transition across the least direct gap doesn't describe the edge.", "Up to 8 eV, the mean ε₂, smoothed by 0.1 eV, has peaks of 5.2 at 4.9 eV and 4.6 at 5.7 eV.", "Light of 589 nm lies above the direct gap, so the index there is the real part of a complex one, which we haven't tested and which can change fast with the wavelength. The mean index rises by 0.1899 from 656 to 486 nm, for an Abbe number of 6.0, which doesn't count, since the crystal absorbs at or near those wavelengths.", "Sunlight (AM1.5G) offers 52.1 mA/cm² above the band gap of 0.86 eV, of which a film 500 nm thick on a mirror, with no reflection at its front, absorbs 15.4 by direct transitions. With only the radiative loss of a perfect absorber with that gap, a film's efficiency would be 7.7%.", "The remaining notes are on the crystal's structure and ground state.", "In r²SCAN+rVV10, a gap as narrow as this crystal's is often half the real one, or less."]}, "run_times": {"this_property": ["HSE06 single point with band energies (30 atoms, 4 k-points, bands at 4 k-points, spin-polarised): 71 s on 32 vCPUs (Intel Xeon).", "r²SCAN+rVV10 single point with independent-particle optics (30 atoms, 32 k-points, 321 bands, k·p interpolation between the k-points, spin-polarised): 5.9 min on 16 vCPUs (Intel Xeon).", "r²SCAN+rVV10 single point with independent-particle optics (30 atoms, 32 k-points, 1 k-point for the optics, 51 empty bands, spin-polarised): 92 s on 16 vCPUs (Intel Xeon).", "Together these used 2.6 vCPU-hours."]}}